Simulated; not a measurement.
{"formula": "AgCuCdSiTe4", "space_group": "I-4", "property": "point defect", "of": {"defect": "Al on Si's site"}, "method": {"name": "r²SCAN+rVV10 supercell at one k-point, searched from several starting structures in PBEsol, corrected for its size, and set against HSE06's band edges", "program": "VASP 6.6.1, with our DFT code for the band edges and the permittivity, and pydefect 0.10.1 for the correction", "known_error": "Twenty-four acceptors' levels were 0.26 eV from measured ones on average, and mostly too deep; formation energies were 0.5 eV off for Schottky and Frenkel pairs, nearly all in halides, and a like calculation of neutral oxygen vacancies was 0.8 eV off."}, "notes": ["Charges from +1 to −1 were calculated, in a supercell of 48 atoms whose images lie 11.5 Å apart. There, at one mean-value k-point, away from Γ, VASP relaxed six defect structures with PBEsol, and then, with r²SCAN+rVV10, the best at each charge that the defect held. A relaxation stops, often at its first step in the second functional, once it is predicted to gain under 4 meV more in the first or 8 meV in the second, and that gain is counted. One that runs out of steps may have up to 50 meV left. The size correction (after Kumagai and Oba) uses a static permittivity of 11.9 to 12.7 by axis.", "Only the nearest neighbours are listed, so longer bonds may be left out.", "The remaining notes are on the crystal's structure and ground state.", "r²SCAN+rVV10 puts Cu's and Ag's filled d levels too high, so such a compound's gap is typically 0.6 to 1.1 eV too narrow, and can close.", "With spin–orbit coupling a gap in r²SCAN+rVV10 is usually too narrow, so it needn't be nearer the real one than the gap without."], "structure": {"cell": {"a": 6.231, "c": 12.021}, "sites": [["Ag", "2a", 0, 0, 0], ["Cu", "2b", 0, 0, 0.5], ["Cd", "2c", 0, 0.5, 0.25], ["Si", "2d", 0, 0.5, 0.75], ["Te", "8g", 0.2151, 0.2581, 0.6214]], "relaxed_in": "r²SCAN+rVV10", "starting_structure": "a calculated one from the Open Quantum Materials Database"}, "values": {"host_band_gap_eV": 1.16, "stable_charges": [0, -1], "transition_levels": [{"charges": "0/-1", "above_valence_band_eV": 0.04, "below_conduction_band_eV": 1.13, "kind": "shallow acceptor"}], "formation_energy_with_fermi_level_at_valence_band_top_eV": {"0": 0.68, "-1": 0.71}, "formation_energy_with_fermi_level_in_mid_gap_eV": 0.13, "growth_for_these_energies": {"favours_the_defect": "most", "chemical_potentials_from_elements_at_0_K_eV": {"Al": -1.49, "Si": -0.23}, "in_equilibrium_with": ["the phases into which the crystal would decompose, in its place", "solid CdTe from the Materials Project", "solid Si₂Te₃ from our own calculations", "solid Ag₈SiTe₆ from Alexandria", "solid Cu₃SiTe₄ from Alexandria", "solid AgAlSiTe₄ from our own calculations"]}}, "ground_state": {"method": "r²SCAN+rVV10", "program": "our DFT code", "energy_above_hull_meV_per_atom": 12, "magnetic_order": "none"}, "notes_on_the_results": {"notes": ["Aligned by the mean electrostatic potential, HSE06's valence-band top lies 0.37 eV below r²SCAN+rVV10's, and its conduction-band bottom 0.15 eV above r²SCAN+rVV10's, whose gap is 0.64 eV with the supercell's settings. These values leave out spin–orbit coupling, which narrows the ground state's gap by 0.18 eV. Unless it is said below, a deep level stays put while those edges move, so its depth changes by that edge's shift.", "The level (0/−1) is shallow: no deeper state of its hole was found by a search that began in PBEsol, and a hydrogen-like model with a calculated band mass of 0.41 free-electron masses binds it by roughly 0.037 eV.", "At a charge of −1, it has 4 Te at 2.61 Å, where Si had 4 Te at 2.54 Å.", "These energies put the crystal 12 meV per atom above its competing phases of other formulas, which is within the functional's error, so it is taken as level with them, which narrows the chemical potentials' range or fixes them.", "With the Fermi level less than 0.45 eV below the conduction-band bottom its energy is below zero, so it would form until it had pushed the Fermi level back."]}, "run_times": {"this_property": ["Our DFT code, r²SCAN single point, 2 runs (8 atoms): 13 s (36 k-points) and 16 s (200 k-points) on 4 vCPUs.", "Our DFT code, r²SCAN single point with band energies, 3 runs (8 atoms): from 21 s (5×5×5 k-mesh, bands at 3 k-points) to 62 s (5×5×5 k-mesh, bands at 87 k-points) on 4 vCPUs (Intel Xeon), summing to 1.8 min.", "Our DFT code, HSE06 single point with band energies (8 atoms, 75 k-points, bands at 1 k-point): 65 s on 16 vCPUs (AMD EPYC).", "Our DFT code, HSE06 single point (8 atoms, 75 k-points): 52 s on 16 vCPUs (AMD EPYC).", "Our DFT code, r²SCAN DFPT Γ-point phonons, permittivity and Born charges with their ground state (8 atoms, 200 k-points, further k-points of its own for the field's response): 1.9 min on 16 vCPUs (AMD EPYC).", "pydefect, finite-size charge corrections, 5 runs: 2 to 3 s each on 4 vCPUs (AMD EPYC), summing to 14 s.", "Its runs, timed or not, include those on the perfect crystal, and any on an element, but not those behind its hull of competing phases."]}}